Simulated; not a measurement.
{"formula": "Cs3In2Br9", "space_group": "P6_3/mmc", "property": "large polarons", "method": {"name": "r²SCAN+rVV10, by Fröhlich's model and Feynman's solution of it, from the band masses, the Born charges and the vibrations at Γ, with the response to a field in r²SCAN", "program": "dft", "known_error": "In our tests on six simple semiconductors and halides, the electrons' coupling lay within 20% of the value that follows from measurements in five (listed by Devreese, arXiv:cond-mat/0004497) and was half of it in CuCl (whose measured phonon we took from memory), and holes, edges of d or f bands and compounds of Pb, Bi or Po weren't tested."}, "notes": ["Spin–orbit coupling is left out. Where an edge is made of the levels of In or Br, other than s levels, it can change that carrier's mass severalfold, and the other values change with the mass.", "Masses are in electron masses, at the polar phonons' energy from each band edge, and α is the Fröhlich coupling. The model leaves out short-range forces, which can trap a carrier whatever its α.", "Here k is in the reciprocal vectors of the cell that is given.", "The remaining notes are on the crystal's structure and ground state.", "The gap of a halide in r²SCAN+rVV10 is typically 25 to 35% too narrow, by our tests."], "caution": "Some of these results are doubtful; see the notes after them.", "structure": {"cell": {"a": 7.658, "c": 19.155}, "sites": [["Cs", "2b", 0, 0, 0.25], ["Cs", "4f", "1/3", "2/3", 0.0768], ["In", "4f", "1/3", "2/3", 0.6528], ["Br", "6h", 0.5073, 0.0146, 0.25], ["Br", "12k", 0.1645, 0.329, 0.5853]], "relaxed_in": "r²SCAN+rVV10", "starting_structure": "a calculated one from the Materials Cloud three-dimensional crystals database, as copied in the data set Massive Atomic Diversity"}, "values": {"electron_frohlich_coupling": 4.27, "electron_polaron_binding_meV": 64, "electron_polaron_mass_m_e": 2.1, "hole_frohlich_coupling": 6.27, "hole_polaron_binding_meV": null, "hole_polaron_mass_m_e": null, "mean_longitudinal_polar_phonon_meV": 14}, "ground_state": {"method": "r²SCAN+rVV10", "program": "dft", "energy_above_hull_meV_per_atom": 0, "magnetic_order": "none"}, "notes_on_the_results": {"notes": ["ε∞ is 3.28 and ε₀ is 6.63, and 1/ε∞ − 1/ε₀, as a mean over directions, is 0.153. The longitudinal polar modes that screen most lie between 7 and 28 meV. One mean stands for them only roughly.", "Electrons, at Γ: the conductivity mass is 0.73, and α uses ⟨√m⟩² = 0.74. Summed over the polar modes, α is 4.27, and with a mean phonon of 14 meV the length √(ħ/2mω) is 19.2 Å. The polaron is bound by 63.7 meV, and its mass is 2.1.", "Holes, at Γ: the conductivity mass is 1.4, and α uses ⟨√m⟩² = 1.6. Summed over the polar modes, α is 6.27, and with a mean phonon of 14 meV the length √(ħ/2mω) is 13.0 Å. The polaron is bound by 99.3 meV, and its mass is 18. With the band's anisotropy, the coupling adds to the polaron's mass, to first order, as α = 8.62 would in a round band. The polaron's binding and mass count as no value, since so strongly coupled a carrier may well trap itself and hop, which a large polaron's model doesn't describe. Another valley at a point near k = (0.49, 0, 0), 0.06 eV further from the gap, is left out.", "Each band within 0.12 eV of an edge is calculated out to 0.4 Å⁻¹ from it, and interpolated smoothly between the calculated directions. The conductivity mass is from the carriers' mean squared speed in those bands, by Boltzmann's weights. Their kT is set to two fifths of the phonons' energy, so that a parabolic band's current would be carried at that energy.", "For the coupling and the range of masses, a band is taken as a parabola in each direction, which understates α and the polaron's mass where it flattens further out. Where it doesn't reach the phonons' energy, the parabola is fitted where it comes nearest to that, and is rough. In the coupling, a split-off band counts by its Boltzmann factor at 300 K, or is left out if it's over 0.04 eV away and flat in some direction. A polaron's mass is the conductivity mass times the factor that Feynman's whole solution gives for the ellipsoid that best fits its band.", "The lowest vibration at Γ, at 19 cm⁻¹, is too near zero to tell whether the crystal would distort."]}, "run_times": {"this_property": ["r²SCAN+rVV10 finite-difference Γ-point phonons with their ground state (28 atoms, 32 k-points): 2.6 min on 16 vCPUs (AMD EPYC).", "r²SCAN DFPT permittivity and Born charges with their ground state (28 atoms, 32 k-points, further k-points of its own for the field's response): 46 s on 16 vCPUs (AMD EPYC).", "r²SCAN+rVV10 single point with band energies, 4 runs (28 atoms, 18 k-points): from 10 s (bands at 6 k-points) to 34 s (bands at 42 k-points) on 16 vCPUs (AMD EPYC), summing to 65 s.", "Together these used 71 vCPU-minutes."]}}